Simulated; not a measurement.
{"formula": "Sc3AgGa2", "space_group": "P-3m1", "property": "optical response and colour of a metal", "method": {"name": "r²SCAN", "program": "dft", "known_error": "In our tests on 21 metals, its reflectance near 633 nm missed the measured one by 4 percentage points in the median, but by 19 to 28 in copper, TiN and AuAl₂, and in an earlier test by 38 in VN."}, "notes": ["The spectrum is that of independent particles, without local fields or spin–orbit coupling. The free electrons' damping isn't calculated, but taken as 0.1 eV. The transitions between bands are smeared by 0.1 eV, and their lifetimes, which would smooth peaks and dips, are left out.", "A reflectance is a flat surface's at normal incidence, and the colour is that of its mirror reflection in daylight. They and ε are means over polarisations. The film is free-standing and has that mean ε, and the sunlight is AM1.5G. The sphere is far smaller than the wavelength, and a value for a range is a mean over photon energy.", "The lowest plasmon is taken as the first energy at which ε₁ rises through zero with an ε₂ under 2, or under 5 if that zero is sharp. The strongest peak of energy loss can lie far higher. Over 8 eV ε₁ often grazes zero, so the plasmon can be many eV wide, and another zero could have counted. Its energy hasn't been tested against measurement."], "structure": {"cell": {"a": 4.766, "c": 11.696}, "sites": [["Sc", "2c", 0, 0, 0.2463], ["Sc", "2d", "1/3", "2/3", 0.0783], ["Sc", "2d", "1/3", "2/3", 0.581], ["Ag", "2d", "1/3", "2/3", 0.3242], ["Ga", "1a", 0, 0, 0], ["Ga", "1b", 0, 0, 0.5], ["Ga", "2d", "1/3", "2/3", 0.8248]], "relaxed_in": "r²SCAN", "starting_structure": "a calculated one from the Alexandria database"}, "values": {"unscreened_plasma_energy_of_free_electrons_eV": 2.68, "least_unscreened_plasma_energy_over_polarisations_eV": 2.47, "polarisation_of_plasmon_and_onset": "across c", "lowest_plasmon_eV": 13.67, "interband_onset_eV": null, "reflectance_percent": {"450 nm": 50, "550 nm": 49, "633 nm": 51, "650 nm": 52}, "permittivity_at_633_nm": {"ε1": 1.6, "ε2": 19}, "interband_ε2": {"0.5 eV": 38, "0.75 eV": 19, "1 eV": 22, "1.25 eV": 23, "1.5 eV": 23, "2 eV": 18, "3 eV": 13, "5 eV": 8.6}, "colour_CIELAB": {"L*": 76, "a*": 1, "b*": 0, "C*": 1}, "sunlight_absorbed_by_an_opaque_piece_percent": 48, "daylight_through_a_10_nm_film_percent": 26, "width_of_hyperbolic_range_eV": 0.0, "absorption_of_a_small_sphere_in_water_um2_per_um3": {"400 to 700 nm": 16, "700 to 1350 nm": 5.3}, "mean_interband_ε2_from_800_to_2500_nm": 23}, "ground_state": {"method": "r²SCAN", "program": "dft", "energy_above_hull_meV_per_atom": 28, "magnetic_order": "none"}, "notes_on_the_results": {"notes": ["The free electrons' plasma energy is 2.68 eV (2.8 across c and 2.5 along c). The plasmon is given for light polarised across c, where the crystal conducts best. That polarisation's ε₁ first rises through zero at 0.81 eV, but with an ε₂ of 18 that is too damped to count as a plasmon. The lowest zero that is sharp, or has little loss, is the plasmon at 13.67 eV.", "Up to 8 eV, the mean ε₂ of the transitions between bands has a local peak of 11 at 5.6 eV. For light polarised across c, the ε₂ of the transitions between bands is already over 1 at 0.3 eV, the lowest energy that is looked at, so no onset is given. A clear window, in which it stays under 1 just above the plasmon, is looked for only where the plasmon lies under 5 eV.", "The absorption of a small sphere of it in water has no strong, clear peak between 0.5 and 5 eV, but rises to 54 μm² per μm³ by 5 eV. The sphere's plasmon needs ε₁ near −3.5 and a small ε₂.", "From 2.59 eV to 2.71 eV, ε₁ is negative for one polarisation and positive for another, and that is the widest of several such stretches. But to count as hyperbolic it has to be larger in size than ε₂ in both, and no such range is 0.05 eV wide. Within that stretch it comes nearest at 2.66 eV, where ε is −0.42 + 15i across c and 0.50 + 16i along c."]}, "run_times": {"this_property": ["r²SCAN single point with independent-particle optics (12 atoms, 243 k-points, 97 empty bands, k·p interpolation between the k-points): 39 min on 4 vCPUs (Intel Xeon 6975P-C)."]}}